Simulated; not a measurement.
{"formula": "Na5Al3F14", "space_group": "P4/mnc", "property": "relaxed structure and ground state", "method": {"name": "PBE0", "program": "dft", "in_general": "The crystal is relaxed with density functional theory in a plane-wave PAW code, using PBE0, a hybrid functional with a quarter of exact exchange, with spin. DFT starts from a learned potential's guess (PET-MAD or PET-OMat) where that lies near the starting structure, and from the starting structure too where the guess goes far. A few collinear magnetic orders are tried wherever a moment survives, and the relaxation keeps the starting symmetry unless such an order lowers it. All this is at 0 K, for perfectly ordered crystals, without zero-point energy, spin–orbit coupling, a Hubbard U or long-range dispersion forces. Here r²SCAN relaxes each crystal first and searches its magnetic orders. PBE0 then relaxes it again on a coarser k-mesh, and its energy is corrected to the usual mesh by the change that r²SCAN shows between the two. In HSE06, where we tested it, that leaves an error of about 2 meV per atom in an insulator, and up to 20 in a metal. Where both functionals give a crystal no moments and a gap of over 0.15 eV, and r²SCAN shows that the coarser mesh displaces its structure, that is corrected in the same way."}, "structure": {"cell": {"a": 7.043, "c": 10.452}, "sites": [["Na", "2a", 0, 0, 0], ["Na", "8g", 0.2253, 0.7253, 0.25], ["Al", "2b", 0, 0, 0.5], ["Al", "4c", 0, 0.5, 0], ["F", "4e", 0, 0, 0.3291], ["F", "8h", 0.252, 0.5617, 0], ["F", "16i", 0.0342, 0.3203, 0.1199]], "relaxed_in": "PBE0", "starting_structure": "a measured one from the Crystallography Open Database", "before_relaxation": {"space_group": "P4/mnc", "cell": {"a": 7.014, "c": 10.402}, "sites": [["Na", "2a", 0, 0, 0], ["Na", "8g", 0.2232, 0.7232, 0.25], ["Al", "2b", 0, 0, 0.5], ["Al", "4c", 0, 0.5, 0], ["F", "4e", 0, 0, 0.3289], ["F", "8h", 0.2523, 0.5642, 0], ["F", "16i", 0.0364, 0.3206, 0.1198]]}}, "values": {"volume_Å3_per_atom": 11.78, "density_g_per_cm3": 2.96, "formation_energy_eV_per_atom": -3.398, "band_gap_eV": 9.77, "least_direct_gap_eV": 9.81, "magnetic_order": "none"}, "measured": ["Measured at an unlisted temperature: a = 7.014 Å and c = 10.402 Å (Jacoboni et al., Journal of Solid State Chemistry, 1981; COD 9012139). The relaxed volume is 1.3% larger. In the measured cell, the relaxed fractional coordinates put every atom within 0.03 Å of its measured place."], "notes_on_the_results": {"notes": ["Relaxed Na₅Al₃F₁₄: space group P4/mnc, 44 atoms in the primitive cell, 11.78 Å³ per atom, 2.96 g/cm³", "Neighbours: Na1 has 8 F at 2.59 Å [distorted NaF₈ cube]. Na2 has 8 F (4 at 2.27 to 2.30 and 4 at 2.64 to 2.86 Å). Al1 and Al2 have 6 F at 1.79 to 1.83 Å [AlF₆ octahedron]. F1 has 1 Al at 1.79 Å and 4 Na at 2.64 Å. F2 has 2 Al at 1.80 and 1.83 Å (152° apart) and 2 Na at 2.86 Å. F3 has 1 Al at 1.80 Å and 3 Na (1 at 2.27, 1 at 2.30 and 1 at 2.59 Å). The shortest Na–Al distance is 3.44 Å, Al–Al 3.52 Å and Na–Na 3.54 Å.", "Formation energy: −3.398 eV per atom, from bcc Na (space group Im-3m), fcc Al (space group Fm-3m) and F₂ molecules.", "Magnetism: no moments.", "r²SCAN had relaxed the crystal to 11.40 Å³ per atom.", "Band gap (PBE0): 9.77 eV, indirect, from M to Γ. The least direct gap is 9.81 eV, at Γ. On this structure r²SCAN's gap is 7.63 eV, and its least direct gap is 7.66 eV."]}, "run_times": {"this_calculation": ["The learned potential PET-MAD, first guess at the structure, which DFT may not use (44 atoms): 10 s on 4 vCPUs (Intel Xeon).", "r²SCAN single point, 3 runs (44 atoms): from 16 s (72 k-points) to 46 s (36 k-points, spin-polarised) on 16 vCPUs (Intel Xeon), summing to 1.7 min.", "r²SCAN single point (44 atoms, 8 k-points): 7 s on 4 vCPUs (AMD EPYC).", "r²SCAN relaxation (44 atoms, 36 k-points, 4 steps): 16 s on 16 vCPUs (Intel Xeon).", "PBE0 relaxation (44 atoms, 8 k-points, 5 steps): 2.6 min on 16 vCPUs (AMD EPYC).", "r²SCAN single point with band energies, 2 runs (44 atoms, 36 k-points): 18 s (bands at 15 k-points) and 46 s (bands at 34 k-points) on 16 vCPUs (Intel Xeon).", "PBE0 single point with band energies (44 atoms, 18 k-points, bands at 1 k-point): 34 s on 16 vCPUs (AMD EPYC).", "Together these used 1.7 vCPU-hours."]}}